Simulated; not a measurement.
{"formula": "Y6Bi3As2Te", "space_group": "C2/m", "property": "relaxed structure and formation energy", "method": {"name": "r²SCAN+rVV10", "program": "dft"}, "notes": ["A learned potential took the relaxation's first steps, and DFT finished it. No distortion of lower symmetry was looked for, except any that an order of spins or orbitals brings, so the crystal may be unstable against one.", "The values with spin–orbit coupling rest on a further run, with no atom moved. All the others leave it out.", "The hull is built from a list of measured and predicted phases of these elements, in the same method. Most of those were relaxed by a learned potential and then loosely by DFT, which in a few left the potential's cell as it was.", "In our tests the cohesive energies of 22 transition metals missed by 0.4 eV per atom on average, and a compound carries its elements' errors in proportion.", "Without spin–orbit coupling, which lowers free atoms of Tl, Pb, Bi and Po, the cohesive energy is too high.", "The states at the Fermi level are averaged over about 0.1 eV.", "A label such as Y1 counts that element's sites, in the structure's order.", "The formation energy is relative to hcp Y (ferromagnetic in r²SCAN+rVV10, unlike the real metal; the moments lower that metal by about 40 meV per Y atom), rhombohedral Bi, grey As and trigonal Te.", "Our list of phases has no other structure of this formula, so none was compared."], "values": {"formation_energy_eV_per_atom": -1.441, "energy_above_hull_meV_per_atom": 35, "cohesive_energy_eV_per_atom": 4.97, "band_gap_eV": 0.0, "states_at_fermi_level_per_eV_per_atom": 0.2, "unenhanced_sommerfeld_coefficient_mJ_per_K2_per_mol_of_atoms": 0.47, "density_g_per_cm3": 7.0, "volume_Å3_per_atom": 28.42, "magnetic_order": "none", "formation_energy_with_spin_orbit_eV_per_atom": -1.431, "band_gap_with_spin_orbit_eV": 0.0, "states_at_fermi_level_with_spin_orbit_per_eV_per_atom": 0.22, "dimensions_of_bonding": 3, "is_polar": false, "nearest_neighbours_Å": {"Y–As": 2.91, "Y–Bi": 3.03, "Y–Te": 3.08}, "neighbours": {"Y1": "2 As at 2.95 Å, 3 Bi (1 at 3.06 and 2 at 3.15 Å) and 1 Te at 3.14 Å", "Y2": "3 As (1 at 2.92 and 2 at 2.96 Å) and 3 Bi at 3.16 Å", "Y3": "1 As at 2.91 Å, 3 Bi (2 at 3.03 and 1 at 3.13 Å) and 2 Te at 3.08 Å", "Bi1": "6 Y (4 at 3.03 and 2 at 3.16 Å) [octahedron, angles 85 to 95°]", "Bi2": "6 Y at 3.06 to 3.16 Å [octahedron, angles 84 to 94°]", "As": "6 Y at 2.91 to 2.96 Å [AsY₆ octahedron, angles 87 to 93°]", "Te": "6 Y (4 at 3.08 and 2 at 3.14 Å) [TeY₆ octahedron, angles 85 to 95°]"}, "lowest_mixture_of_other_formulas": [{"formula": "YBi", "space_group": "Fm-3m", "share_of_atoms": 0.5, "formation_energy_eV_per_atom": -1.141, "structure_is_from": "the Materials Project"}, {"formula": "Y4As3Te", "space_group": "P6_3/mmc", "share_of_atoms": 0.333, "formation_energy_eV_per_atom": -1.823, "structure_is_by_analogy": true}, {"formula": "Y2AsTe", "space_group": "P6_3/mmc", "share_of_atoms": 0.167, "formation_energy_eV_per_atom": -1.787, "structure_is_by_analogy": true}], "energy_above_that_mixture_meV_per_atom": 35}, "structure": {"cell": {"a": 18.825, "b": 4.302, "c": 8.656, "beta": 103.34}, "sites": [["Y", "4i", 0.1714, 0, 0.6024], ["Y", "4i", 0.1725, 0, 0.0721], ["Y", "4i", 0.491, 0, 0.2419], ["Bi", "2a", 0, 0, 0], ["Bi", "4i", 0.3381, 0, 0.6673], ["As", "4i", 0.332, 0, 0.1656], ["Te", "2c", 0, 0, 0.5]], "relaxed_in": "r²SCAN+rVV10", "before_relaxation": {"source": "a calculated one from the Alexandria database", "space_group": "C2/m", "cell": {"a": 18.931, "b": 4.324, "c": 8.725, "beta": 103.51}, "sites": [["Y", "4i", 0.1711, 0, 0.6034], ["Y", "4i", 0.1726, 0, 0.0705], ["Y", "4i", 0.4904, 0, 0.243], ["Bi", "2a", 0, 0, 0], ["Bi", "4i", 0.3383, 0, 0.6677], ["As", "4i", 0.3316, 0, 0.1656], ["Te", "2c", 0, 0, 0.5]]}}, "notes_on_the_results": {"notes": ["Through its 2 As and 1 Te, Y1 shares edges with 3 Y, and corners with 9 Y (Y–As/Te–Y 90 to 180°). Through its 3 As, Y2 shares edges with 3 Y, and corners with 9 Y (Y–As–Y 90 to 177°). Through its 1 As and 2 Te, Y3 shares edges with 3 Y, and corners with 9 Y (Y–As/Te–Y 89 to 180°). That count leaves out Bi.", "No lower state came from starting with parallel spins."], "on_the_method": {"known_error": "On compounds with a large volume per atom in our tests, it missed measured formation enthalpies by 0.06 eV per atom and volumes by 1.7% on average. Its competing phases and elements may have used any of our builds. Put on one zero, their energies agreed within 0.13 meV per atom in nine of ten, but about one magnetic run in fifty ended in another state."}}, "run_times": {"relaxation_and_ground_state": ["The learned potential PET-MAD, first guess at the structure, which DFT may not use (12 atoms): 17 s on 4 vCPUs (AMD EPYC).", "r²SCAN+rVV10 single point (12 atoms, 36 k-points, spin-polarised): 20 s on 4 vCPUs (AMD EPYC).", "r²SCAN+rVV10 single point, 4 runs (12 atoms): from 8 s (96 k-points, light settings) to 13 s (288 k-points) on 16 vCPUs (AMD EPYC), summing to 42 s.", "r²SCAN+rVV10 relaxation (12 atoms, 135 k-points, 5 steps): 16 s on 16 vCPUs (AMD EPYC).", "r²SCAN+rVV10 single point with band energies (12 atoms, 135 k-points, bands at 196 k-points): 17 s on 16 vCPUs (AMD EPYC).", "r²SCAN+rVV10 single point with density of states (12 atoms, 80 k-points, 640-point k-mesh for the density of states): 17 s on 16 vCPUs (AMD EPYC).", "r²SCAN+rVV10+SOC single point with density of states (12 atoms, 80 k-points, 640-point k-mesh for the density of states): 72 s on 16 vCPUs (AMD EPYC).", "Together these used 46 vCPU-minutes."]}}